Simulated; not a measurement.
{"property": "core-level binding energies and their shifts (XPS)", "surface": "bare amorphous InGaZnO₄", "species": "SiMe4 (tetramethylsilane), adsorbed whole. Its C is near enough to the surface's Zn for a long or partial bond.", "structure_from": "r²SCAN+rVV10 in our DFT code relaxed it, after a search with a learned potential. It's the lowest structure found in which the adsorbate stays whole, and its reactions, which may lead lower, weren't searched for. In that functional it lies at -0.85 eV from the clean slab and the free adsorbate.", "series": ["Core levels after adsorption of trimethylsilyl compounds, Me3SiX, on bare amorphous InGaZnO₄, changing the group X", "Core levels after adsorption of the methylchlorosilanes on bare amorphous InGaZnO₄, changing the number of Cl", "Core levels after adsorption of the methylsilanes on bare amorphous InGaZnO₄, changing the number of methyl groups", "Core levels after adsorption of the compounds SiX4 on bare amorphous InGaZnO₄, changing the ligands"], "slab": "The slab was cut from a glass that the learned potential PET-MAD-S 1.6 quenched from the melt, and that r²SCAN+rVV10 relaxed to zero stress. Its lower part is held, and carries three split water molecules. That potential placed the water, and annealed the slab, and r²SCAN+rVV10 then chose among several forms. Here its cell has 51 O, 12 Zn, 12 In, 12 Ga, 18 H, Si and 4 C in all, on 1.16 nm², which makes 0.86 of the added species per nm². This is one patch of 1.2 nm² of one glass, whose sites differ from each other and from other patches'.", "definition": "A binding energy is the energy that takes one electron out of that atom's core shell, with the other electrons relaxed and the nuclei held, as in the main line of an X-ray photoelectron spectrum (XPS). It counts from the clean face's vacuum level, with the substrate's own lines held where they are on the clean face, as spectra are aligned in practice. A measured spectrum counts from the sample's Fermi level, and so lies several eV lower, so it's the distances between the lines here, the substrate's included, that compare with one. A shift is this line less the other, so that a positive one is a higher binding energy. Its initial-state part is the change in the depth of the shell's Kohn–Sham level without a hole, and its final-state part is the rest, which is negative where the hole is better screened. Satellites, multiplets and vibrations are left out.", "method": "Plane-wave PAW DFT in VASP 6.6.1, in r²SCAN, HSE06 and PBEsol, all on that one structure, with a cutoff of 450 eV, real-space projectors, Gaussian smearing of 0.05 eV, the Γ point, and the Coulomb kernel cut off across the vacuum. The PAW files are O, Zn, In_d, Ga_d, H, Si_GW and C. Each energy is the difference of two self-consistent total energies, with and without the hole (ΔSCF). The hole is spherical and has no spin, and the rest of the core is frozen. The runs have no spin. The electron leaves the slab. Our own classical correction turns the thin slab, with a hole in every cell, into a thick solid with one hole. It treats the hole as a charge in a layered dielectric (after Komsa and Pasquarello, Phys. Rev. Lett. 110, 095505, 2013), whose permittivity is the slab's own answer to a field in r²SCAN. With a hole the bands' fillings are held, with few or no empty bands, so VASP's warnings of too few bands and of their order are expected. The energy is minimised until a step gains under 3 meV, or for at most 16 steps (twice, if those still gain over 30), in PBEsol from the ground state's orbitals, and then in each other functional from the last one's. That aims at the state which grows out of the ground state, though where the hole pulls an empty level down, electrons can drift into it. Charges are Bader's, from critic2, and count the hole's own. They're only a rough guide to a shift, since a hole makes its atom's basin swell, and the border between two atoms of one element moves easily. So a species' gain of Bader electrons overstates what the hole draws from the slab, most of all where its atom is bonded to the surface. A bond here is a distance within about 0.4 Å of the sum of two covalent radii.", "scale": "The calculation gives only differences, so each functional is made to match one measured line of each element, which no shift depends on: Si 2p3/2 at 107.1 eV in SiH4 gas (our estimate from the 107.3 eV that Ozaki et al., 2016 give for Si 2p, which we take for the doublet's centre); C 1s at 290.84 eV in CH4 gas (as given by Wang and Chong, 2025); Ga 2p3/2 at 1116.4 eV from the Fermi level in gallium (as given by the X-Ray Data Booklet), with HSE06 made to match r²SCAN on GaMe3 gas instead; In 3d5/2 at 443.9 eV from the Fermi level in indium (as given by the X-Ray Data Booklet), with HSE06 made to match r²SCAN on InMe3 gas instead; O 1s at 539.9 eV in H2O gas (as given by Ozaki et al., 2016); Zn 2p3/2 at 1021.8 eV from the Fermi level in zinc (as given by the X-Ray Data Booklet), with HSE06 made to match r²SCAN on ZnMe2 gas instead. ", "known_errors": "Our lab check was on OH, water and small molecules on oxides, half of them on TiO₂. r²SCAN missed 14 measured shifts between two lines of one element in one sample by 0.30 eV on average, or 11% of their mean size (HSE06 by 0.31 eV and PBEsol by 0.29 eV), and by 1.1 at most, and had the right sign in 14 of the 14 of 0.2 eV or more. It missed 4 distances between lines of unlike elements by 0.34 eV on average, or 0.16% (HSE06 by 0.26 eV and PBEsol by 0.53 eV), and by 0.5 at most. That met our own marks. It had no case like this one, with such a species on this sort of substrate, so these values' errors may be larger. The scale of Ga, In and Zn is set in a metallic crystal, and carries over to other materials less well. On such scales r²SCAN's binding energies of gases were off from measurements by -0.1 to +0.1 eV for Sn, -1.2 to -0.3 eV for Ti, -1.1 to -0.3 eV for Cr, +0.3 to +0.4 eV for Fe and +0.2 to +0.9 eV for Co (at most 0.3%), and no other element was tested. A distance between such a line and another element's has that error too, and shifts between like compounds should be surer. On the molecules by which we chose the PAW files, r²SCAN's shifts differed on average from those of all-electron PySCF, whose whole core relaxes, by 0.18 eV for Si (7%; 6 molecules; 0.11 eV in the final-state part alone), 0.05 eV for C (1%; 10 molecules; 0.03 eV in the final-state part alone), 0.04 eV for Ga (2%; 4 molecules; 0.29 eV in the final-state part alone), 0.04 eV for In (2%; 3 molecules; 0.08 eV in the final-state part alone), 0.03 eV for O (2%; 8 molecules; 0.05 eV in the final-state part alone) and 0.14 eV for Zn (6%; 3 molecules; 0.29 eV in the final-state part alone). In tests on a few insulators and semiconductors, a line moved by 0.03 eV on average and 0.16 at most with the holes twice as far apart, at the same coverage (21 holes, in PBEsol); by 0.03 eV on average and 0.10 at most with a thicker slab (9 holes, in PBEsol); by 0.01 eV on average and 0.08 at most with a finer k-mesh (15 holes, in PBEsol); by 0.03 eV on average and 0.13 at most with a cutoff of 600 eV and exact projectors (9 holes, in r²SCAN). Between our thin slabs of one compound, the distance of the substrate's own lines from each other varies by up to about 0.4 eV (0.7 in SrTiO₃). No shift of a surface species from a free molecule was checked against measurements, and such a one also has the error of the face's vacuum level. The lines are for this coverage, and include the field of the species in the other cells. In three PBEsol tests outside metals, a quarter of the coverage moved a line by 0.14 to 0.37 eV, or 14 to 27% of the species' change to the vacuum level. A line also depends on its structure: bonds 0.02 Å shorter moved one molecule's Hf 4f by 0.22 eV.", "substrate": {"about": "Its own lines are of a hole on one atom near the clean slab's middle, which is only 5 Å under its outermost atoms, moved by their initial-state shifts to the mean of that element's atoms there.", "binding_energy_eV": {"In 3d5/2": {"r²SCAN": 450.38, "HSE06": 450.5, "PBEsol": 450.19}, "Ga 2p3/2": {"r²SCAN": 1123.01, "HSE06": 1123.15, "PBEsol": 1122.76}, "Zn 2p3/2": {"r²SCAN": 1027.16, "HSE06": 1027.3, "PBEsol": 1027.0}, "O 1s": {"r²SCAN": 536.04, "HSE06": 536.05, "PBEsol": 536.09}}, "standard_deviation_of_those_atoms'_levels_in_r²SCAN_eV": {"In": 0.25, "Ga": 0.2, "Zn": 0.23, "O": 0.27}, "electronic_permittivity_in_the_slab's_middle_in_r²SCAN": 4.2, "change_of_the_vacuum_level_from_the_clean_face's_in_r²SCAN_eV": -0.82}, "lines": [{"line": "Si 2p3/2", "atom": "Si1", "which_is": "Si in SiMe4 (which has no bond to the surface), bonded to 4 C", "atoms_like_it_with_itself": 1, "bond_lengths_ang": {"C": [1.86, 1.87, 1.87, 1.9]}, "height_over_the_clean_face's_outermost_heavy_atom_ang": 1.9, "binding_energy_eV": {"r²SCAN": 106.19, "HSE06": 106.24, "PBEsol": 106.11}, "shifts": [{"from": "free SiMe4's Si bonded to 4 C", "eV": {"r²SCAN": 0.49, "HSE06": 0.52, "PBEsol": 0.38}, "initial-state_part_in_r²SCAN_eV": 1.55, "final-state_part_in_r²SCAN_eV": -1.06}], "in_r²SCAN": {"bader_charge_without_and_with_the_hole_e": [2.78, 1.8], "species'_gain_of_bader_electrons_with_the_hole": 0.12, "correction_for_the_hole's_images_already_included_eV": 3.19}}, {"line": "C 1s", "atom": "C2", "which_is": "C in SiMe4 (which has no bond to the surface), bonded to 3 H and Si", "atoms_like_it_with_itself": 3, "bond_lengths_ang": {"H": [1.09, 1.09, 1.09], "Si": [1.86]}, "height_over_the_clean_face's_outermost_heavy_atom_ang": 3.6, "binding_energy_eV": {"r²SCAN": 290.16, "HSE06": 290.2, "PBEsol": 290.12}, "shifts": [{"from": "free SiMe4's C bonded to 3 H and Si", "eV": {"r²SCAN": 0.42, "HSE06": 0.45, "PBEsol": 0.32}, "initial-state_part_in_r²SCAN_eV": 1.23, "final-state_part_in_r²SCAN_eV": -0.81}], "in_r²SCAN": {"bader_charge_without_and_with_the_hole_e": [-0.75, -1.38], "species'_gain_of_bader_electrons_with_the_hole": 0.09, "range_of_the_like_atoms'_initial-state_shifts_from_this_one_eV": [-0.05, 0.09], "correction_for_the_hole's_images_already_included_eV": 3.42}}, {"line": "C 1s", "atom": "C3", "which_is": "C in SiMe4 (which has no bond to the surface), bonded to 3 H and Si", "atoms_like_it_with_itself": 1, "bond_lengths_ang": {"H": [1.09, 1.1, 1.1], "Si": [1.9]}, "height_over_the_clean_face's_outermost_heavy_atom_ang": 0.5, "binding_energy_eV": {"r²SCAN": 290.27, "HSE06": 290.36, "PBEsol": 290.18}, "shifts": [{"from": "free SiMe4's C bonded to 3 H and Si", "eV": {"r²SCAN": 0.54, "HSE06": 0.6, "PBEsol": 0.39}, "initial-state_part_in_r²SCAN_eV": 2.0, "final-state_part_in_r²SCAN_eV": -1.46}], "in_r²SCAN": {"bader_charge_without_and_with_the_hole_e": [-0.73, -1.43], "species'_gain_of_bader_electrons_with_the_hole": 0.14, "correction_for_the_hole's_images_already_included_eV": 2.98}}], "agreement_of_the_functionals": {"shifts_whose_sign_they_agree_on": 3, "shifts_whose_sign_they_disagree_on": 0, "their_mean_span": "0.16 eV, or 34% of the shifts' mean size"}, "structure": {"about": "In Å, with z along the outward normal. The atoms with lines are numbered, and the rest of the species and the slab's nearest atoms follow.", "cell_ang": [[10.829, 0.0, 0.0], [0.318, 10.751, 0.0], [0.0, 0.0, 26.0]], "atoms": ["Si1 0.00 0.00 0.00", "C2 -0.80 0.22 1.67", "C3 -1.31 0.20 -1.36", "C 0.76 -1.69 -0.18", "H 0.01 -2.48 -0.17", "H 1.46 -1.90 0.64", "H 1.34 -1.78 -1.11", "H -0.06 0.11 2.47", "H -1.24 1.22 1.76", "H -1.58 -0.52 1.83", "C 1.27 1.33 -0.35", "H 2.05 1.39 0.42", "H 0.80 2.31 -0.43", "H 1.79 1.09 -1.29", "H -1.95 -0.69 -1.43", "H -0.68 0.35 -2.25", "H -1.91 1.10 -1.19", "Zn -2.19 0.41 -3.66", "O 0.08 4.15 -1.88", "O -0.86 -0.88 -4.41", "O 1.80 -1.72 -3.59", "Zn 0.10 -2.40 -3.44", "Zn 1.16 -0.06 -4.27", "O -1.86 2.26 -3.90", "In 1.55 3.35 -3.00", "O 0.94 1.78 -4.20", "O -4.09 -2.56 -2.25", "O -1.09 -3.61 -2.76", "O 3.50 3.62 -2.81", "O -4.06 0.18 -4.02", "Ga -4.49 -1.57 -3.73", "Ga -2.95 -3.64 -3.16"]}, "run_times": ["the ground state of a slab in VASP, in PBEsol and then r²SCAN and then HSE06, with its answer to a field (110 atoms): 1,769 s on 16 vCPUs (AMD EPYC).", "a core hole of a slab in VASP, in PBEsol and then r²SCAN and then HSE06, 3 runs (110 atoms): 1,049 to 1,192 s each on 16 vCPUs (AMD EPYC, Intel Xeon)."]}